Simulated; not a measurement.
{"material": "amorphous Hf₉₀La₁₀ oxide", "family": "amorphous high-κ oxides", "design": {"base": "Hf", "second": "La", "second_percent": 10, "third": null, "third_percent": 0, "fourth": null, "fourth_percent": 0, "nitrogen": 0}, "nominal_atomic_percent": {"Hf": 30.51, "La": 3.39, "O": 66.1}, "method": "One cell of this glass, which learned potentials quenched from the melt and DFT then relaxed. One cell's values scatter about the glass's. Springs kept the hot anions from pairing. So fast a quench leaves more disorder than a real glass has, and the composition may really crystallise or unmix. VASP then calculated the cells in r²SCAN+rVV10 at one k-point, without spin. A cell counts as relaxed if no force is over 0.15 eV/Å. A learned potential proposes how the ions follow a strain or a field, and directions in which it slides are pinned. That can leave one cell's modulus a fifth too high. The moduli are Voigt's averages, an upper bound. Neighbours are counted within 1.32 times the cation's usual distance to its three nearest anions, and their means are over the cations. The mean bond length averages each kind of bond's median. The formation energy is from the elements' crystals and molecules, whose runs had their own cutoff and k-meshes, with no correction. The electrons' responses are plain r²SCAN's. The spectrum is of independent electrons on a finer mesh, with the empty bands raised by HSE06's shift. Tauc's line is fitted where α is 30,000 to 200,000 per cm, and no gap is given where it ends well below the cells' lowest transitions. The index is at 633 nm, from ε∞ in a finite field, with that spectrum's dispersion.", "check_against_measurements": {"summary": "Against measurements on dense films and bulk glasses of oxides and oxynitrides, this method's mean error, and its root-mean-square error in a change, were: density 1% low and 5% (45 cases); Young's modulus 18% low and 21% (29 cases); index 1% high and 3% (34 cases); dielectric constant κ 3% low and 37% (76 cases); Tauc gap 13% low and 23% (31 cases, and 1 with no value). Over amorphous materials of all sorts, they were 1% high and 2% for 50 bond lengths, and 1% high and 13% for 53 coordination numbers. No formation energy or thermal conductivity was compared.", "properties": {"density": {"bar": "met", "least_change_taken_as_resolved": "12%"}, "Young's modulus": {"bar": "missed, with an error in a change of 21% (23% among films), against a bar of 11% and 64% for predicting no change", "least_change_taken_as_resolved": "26%"}, "refractive index": {"bar": "missed, with an error in a change of 4.1% among films, against a bar of 3.5% and 19% for predicting no change", "least_change_taken_as_resolved": "7%"}, "dielectric constant κ": {"bar": "missed, with an error in a change of 37% (45% among films), against a bar of 15% and 90% for predicting no change", "least_change_taken_as_resolved": "57%"}, "Tauc gap": {"bar": "missed, with an error in a change of 23%, against a bar of 9% and 39% for predicting no change", "least_change_taken_as_resolved": "26%"}, "mean bond length": {"bar": "missed, with an error in a change of 2.7% among films, against a bar of 2% and 22% for predicting no change", "least_change_taken_as_resolved": "4%"}, "mean coordination number": {"bar": "missed, with an error in a change of 13% (15% among films), against a bar of 10% and 69% for predicting no change", "least_change_taken_as_resolved": "17%"}}}, "atoms_in_the_cell": {"Hf": 30, "La": 4, "O": 66}, "density_g_per_cm3": 8.94, "youngs_modulus_gpa": 134.665, "mean_coordination": 6.324, "mean_bond_length_angstrom": 2.148, "formation_energy_ev_per_atom": -3.725, "static_dielectric_constant": 19.818, "refractive_index": 2.08, "tauc_gap_ev": 5.443, "bulk_modulus_gpa": 140.051, "shear_modulus_gpa": 50.258, "electronic_dielectric_constant": 4.201, "hse06_gap_between_levels_at_gamma_ev": 5.47, "failures": [], "structure_from_the_learned_potential": {"cubic_cell_side_angstrom": 10.92, "positions_angstrom": {"Hf": [[5.263, 5.34, 6.114], [5.074, 4.706, 2.626], [3.311, 2.92, 8.286], [2.055, 3.586, 3.926], [8.589, 3.181, 3.493], [8.124, 6.821, 0.459], [6.785, 3.44, 10.172], [10.403, 5.579, 4.958], [5.23, 0.547, 8.031], [6.874, 10.165, 10.209], [6.174, 1.007, 2.016], [10.909, 2.657, 6.166], [7.654, 2.167, 7.232], [5.33, 2.127, 4.954], [2.683, 2.17, 0.964], [0.45, 7.164, 9.63], [9.918, 9.276, 1.574], [0.094, 4.739, 1.395], [8.49, 0.146, 4.596], [7.488, 8.374, 6.933], [2.6, 0.391, 6.21], [5.047, 9.815, 4.749], [0.69, 0.14, 3.408], [8.541, 5.61, 8.134], [2.121, 6.095, 6.863], [7.603, 6.969, 3.836], [1.214, 0.101, 9.365], [5.318, 8.108, 1.436], [10.578, 3.198, 9.35], [9.232, 1.442, 0.699]], "La": [[3.746, 8.687, 8.886], [2.271, 7.619, 3.302], [3.361, 5.508, 10.884], [10.797, 8.958, 6.138]], "O": [[10.454, 3.502, 4.405], [4.045, 7.841, 10.913], [3.731, 6.856, 6.015], [5.902, 5.778, 4.257], [10.46, 0.889, 4.954], [4.164, 9.952, 6.656], [4.043, 6.424, 2.15], [9.637, 2.19, 7.656], [0.901, 9.088, 2.301], [1.317, 4.549, 5.765], [8.647, 10.386, 0.327], [7.536, 3.831, 8.268], [8.832, 3.096, 10.397], [8.595, 9.955, 6.268], [8.277, 1.216, 2.659], [1.776, 9.952, 4.783], [5.599, 4.251, 0.698], [1.603, 1.931, 2.771], [1.773, 2.044, 5.36], [4.047, 3.838, 4.451], [0.828, 3.391, 0.087], [6.191, 3.524, 6.143], [4.926, 10.546, 9.805], [8.595, 5.182, 3.856], [9.778, 9.857, 3.652], [6.576, 6.512, 1.928], [1.223, 2.947, 8.008], [10.289, 5.305, 9.285], [4.083, 1.897, 6.653], [3.704, 4.672, 7.407], [7.032, 1.612, 0.315], [8.861, 7.613, 8.155], [10.562, 1.188, 9.956], [6.765, 6.343, 7.02], [5.367, 2.486, 8.852], [6.75, 8.213, 10.731], [3.272, 3.251, 10.225], [7.484, 5.529, 9.98], [2.992, 0.717, 8.388], [6.608, 8.447, 5.008], [2.486, 6.547, 8.93], [5.991, 10.089, 1.282], [9.711, 4.728, 6.656], [0.575, 7.247, 7.585], [3.044, 4.05, 2.082], [0.926, 10.761, 7.286], [7.264, 0.753, 8.693], [9.101, 7.242, 5.247], [6.309, 9.286, 8.183], [9.3, 5.528, 1.314], [9.87, 7.907, 10.906], [0.986, 7.03, 5.145], [0.893, 5.244, 3.193], [1.314, 9.052, 9.604], [1.166, 6.233, 0.424], [6.327, 0.808, 6.281], [6.423, 0.165, 3.925], [10.663, 0.311, 1.619], [4.384, 1.671, 1.803], [8.304, 2.126, 5.237], [8.458, 8.049, 2.321], [6.386, 3.012, 3.253], [9.825, 3.046, 1.94], [3.98, 0.61, 4.514], [4.395, 8.842, 3.185], [2.234, 0.52, 0.064]]}}, "structure_relaxed_by_dft": {"cubic_cell_side_angstrom": 10.897, "positions_angstrom": {"Hf": [[5.25, 5.315, 6.089], [5.069, 4.684, 2.615], [3.308, 2.917, 8.262], [2.037, 3.577, 3.915], [8.582, 3.174, 3.49], [8.099, 6.816, 0.457], [6.78, 3.434, 10.142], [10.381, 5.563, 4.952], [5.208, 0.54, 8.012], [6.849, 10.151, 10.197], [6.163, 1.01, 2.017], [10.877, 2.641, 6.157], [7.636, 2.15, 7.218], [5.314, 2.122, 4.938], [2.675, 2.176, 0.959], [0.438, 7.154, 9.605], [9.896, 9.256, 1.573], [0.078, 4.728, 1.385], [8.47, 0.141, 4.572], [7.488, 8.348, 6.915], [2.584, 0.395, 6.2], [5.031, 9.788, 4.75], [0.699, 0.14, 3.392], [8.52, 5.601, 8.109], [2.122, 6.084, 6.831], [7.586, 6.947, 3.831], [1.222, 0.102, 9.358], [5.292, 8.094, 1.436], [10.552, 3.197, 9.317], [9.212, 1.437, 0.693]], "La": [[3.767, 8.613, 8.832], [2.26, 7.607, 3.276], [3.32, 5.496, 10.878], [10.77, 8.952, 6.12]], "O": [[10.447, 3.486, 4.389], [4.026, 7.819, 10.884], [3.74, 6.87, 6.006], [5.898, 5.756, 4.241], [10.43, 0.886, 4.924], [4.146, 9.935, 6.657], [4.04, 6.408, 2.147], [9.617, 2.164, 7.652], [0.909, 9.087, 2.278], [1.322, 4.534, 5.746], [8.622, 10.356, 0.332], [7.55, 3.817, 8.253], [8.819, 3.104, 10.389], [8.575, 9.938, 6.256], [8.263, 1.204, 2.657], [1.776, 9.924, 4.776], [5.598, 4.253, 0.687], [1.592, 1.938, 2.755], [1.769, 2.033, 5.338], [4.042, 3.834, 4.449], [0.849, 3.39, 0.074], [6.182, 3.511, 6.138], [4.896, 10.505, 9.776], [8.584, 5.169, 3.855], [9.77, 9.821, 3.656], [6.565, 6.507, 1.929], [1.226, 2.96, 7.989], [10.268, 5.294, 9.269], [4.072, 1.891, 6.633], [3.703, 4.671, 7.381], [7.017, 1.604, 0.311], [8.859, 7.607, 8.15], [10.549, 1.192, 9.948], [6.752, 6.319, 7.0], [5.371, 2.489, 8.81], [6.719, 8.195, 10.717], [3.286, 3.236, 10.201], [7.471, 5.526, 9.942], [2.98, 0.746, 8.378], [6.6, 8.431, 4.99], [2.469, 6.518, 8.901], [5.966, 10.075, 1.279], [9.71, 4.683, 6.649], [0.572, 7.223, 7.554], [3.026, 4.053, 2.078], [0.91, 10.763, 7.276], [7.245, 0.746, 8.687], [9.066, 7.213, 5.274], [6.303, 9.255, 8.168], [9.259, 5.513, 1.319], [9.844, 7.894, 10.88], [0.988, 7.012, 5.124], [0.87, 5.234, 3.185], [1.31, 9.03, 9.56], [1.142, 6.238, 0.44], [6.308, 0.797, 6.264], [6.401, 0.159, 3.916], [10.631, 0.317, 1.625], [4.374, 1.703, 1.838], [8.294, 2.118, 5.234], [8.449, 8.025, 2.323], [6.391, 3.012, 3.247], [9.801, 3.039, 1.928], [3.965, 0.601, 4.51], [4.37, 8.83, 3.179], [2.23, 0.51, 0.092]]}}, "run_times": ["melt and quench on the learned potential PET-MAD-S 1.6, 3 runs (100 atoms): 3,372 to 4,160 s each on 4 vCPUs (Intel Xeon).", "r²SCAN+rVV10 relaxation in VASP, 6 runs (98 to 103 atoms): 392 to 851 s each on 16 vCPUs (AMD EPYC, Intel Xeon).", "r²SCAN response to a field in VASP, 4 runs (98 to 100 atoms): 1,758 to 3,308 s each on 16 vCPUs (AMD EPYC).", "r²SCAN+rVV10 force constants in VASP, 4 runs (98 to 100 atoms): 791 to 1,773 s each on 16 vCPUs (AMD EPYC, Intel Xeon).", "r²SCAN+rVV10 elastic constants in VASP, 6 runs (98 to 103 atoms): 1,070 to 2,668 s each on 16 vCPUs (AMD EPYC, Intel Xeon).", "HSE06 levels in VASP, 4 runs (98 to 100 atoms): 234 to 376 s each on 16 vCPUs (AMD EPYC, Intel Xeon).", "r²SCAN optical spectrum in VASP, 4 runs (98 to 100 atoms): 678 to 1,251 s each on 16 vCPUs (AMD EPYC, Intel Xeon).", "melt and quench on the learned potential PET-MAD-S 1.6 (with VASP's single points, to correct its pressure), 3 runs (98 to 103 atoms): 6,400 to 6,987 s each on 4 vCPUs (AMD EPYC)."]}